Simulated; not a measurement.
{"what": "The least recoil energy that knocks HfF₄ off a surface, as in sputtering and in the ion step of plasma atomic layer etching", "surface": "a rearranged form of amorphous HfO₂ with F", "kick": "It's given to the group HfF₄, led by its Hf, with ligands that it shared with its neighbours, along the outward normal. All its atoms get the same velocity, whereas a real collision usually hits one. Of a recoil of the Hf alone, only 70% would be the motion of the group as a whole, so its threshold could be quite different.", "series": "Other records change the material, its ending, the modifier, its coverage, the kicked atoms or the angle.", "method": "Born–Oppenheimer molecular dynamics in plane-wave PAW DFT, with r²SCAN in VASP, a cutoff of 400 eV and no dipole correction. It has Γ alone, Gaussian smearing of 0.08 eV, whose free energy it follows, and the PAW files F, H, Hf_pv and O.", "search": "The kicked atoms are given one common velocity, and the rest start still, at 0 K. Velocity Verlet moves them on VASP's forces, with no thermostat and a time step that keeps each move under about 0.1 Å. As bonds stretch, the electrons are solved again from spin-polarised starts, and a lower state is taken. A trial near the threshold then goes back to about where that state became the lower. The energy that it still gains is added to the outward motion of the kicked atoms and their ligands. A trial ends once the leading atom has turned back, or has come clear, with whatever it carries, by 2.5 Å more than the covalent radii's sum and at least 4 Å, or by 0.8 Å less once it's over the whole slab and pulled by under 0.2 eV/Å. One that does neither in 1.6 ps or 700 steps, or that nears the slab's next image, counts as not leaving. One that is clear counts as leaving if it has energy to spare. That is its kinetic energy along the normal, less the binding that remains and the numerical drift of the total energy, of which a hot molecule, or one with atoms that weren't kicked, is charged only its rise's share. The binding comes from the slab and the fragment calculated apart, each neutral and as it stands. Kicks are tried until one that takes it off and one that doesn't lie within 6%. That assumes that a stronger kick never does less, which can fail where the atom runs into others or can take them with it. Where that seemed likely, a weaker kick was tried too.", "limits": "This is one site and one direction, and counts only the first flight. What leaves is taken to be neutral, and the electrons stay in their lowest state that was found. Their total spin is free to change, which a real flight may be too quick for, and would then cost more. There are no vibrations, which would spread the threshold, and no spin–orbit coupling, which would lower it for a heavy open-shell atom. It isn't the ion energy at which sputtering begins, since an ion passes on only part of its energy, and that has to be turned outwards.", "check_against_measurements": "Three thresholds in r²SCAN were checked against electron-beam damage. A threshold's largest part is the energy to free an atom, which was checked by 24 elements' cohesive energies, without zero-point or spin–orbit terms. In r²SCAN those are a mean of 0.36 eV (6%) off, and the differences between elements 0.51 eV (25%), of which 94% have the right sign. The three thresholds meet the marks that were set beforehand, and those differences miss theirs, of 20%. Neither check has a surface of this sort, so it's unchecked.", "slab": "Hf₂₈F₈H₆O₅₅, over 119 Å². The slab was cut from a glass that the learned potential PET-MAD-S 1.6 quenched from the melt, and that r²SCAN+rVV10 relaxed to zero stress. Its lower part is held, and carries three split water molecules. That potential placed the water, and annealed the slab, and r²SCAN+rVV10 then chose among several forms. The top's F atoms took the places of the hydroxyls from four split water molecules. This is one patch of 1.2 nm² of one glass, whose sites differ from each other and from other patches'. All that, and any count in its name, describes the surface as it was first made. A further search with nothing added, on learned potentials and then in DFT, found a rearranged form, which is the start here. Its energy against the first, in eV a cell, is -0.29 in r²SCAN+rVV10, -0.28 in RPBE and -0.23 in rev-vdW-DF2. Back bonds broken: 5 Hf–F and 4 Hf–O. New ones: 3 Hf–O and 4 Hf–F. A real surface needn't have this form. Its lattice is r²SCAN+rVV10's, from our DFT code. Its free atoms were relaxed in r²SCAN in VASP, to a largest force of 0.04 eV/Å.", "threshold_in_r²SCAN": {"eV": 11.5, "between_eV": [11.19, 11.81], "found": "as the middle of those two kicks, to within 2.7%", "the_Hf_leaves_just_above_it_as": "HfF₄", "ratio_to_the_frozen_removal_energy": 0.89}, "the_kicked_atoms": {"about": "In r²SCAN, before the kick. Bonds are judged by distance, up to 1.25 times the covalent radii's sum, but none is counted between a compound's cations, and only one for an H on a non-metal. Bader's charges scatter by about 0.1 e between like atoms.", "kicked_mass_Da": 254.5, "depth_of_the_Hf_under_the_highest_atom_Å": 1.9, "bonds_to_the_rest_Å": {"Hf–O": [1.95, 2.1], "F–Hf": [2.07, 2.08, 2.09]}, "bonds_within_the_group_Å": {"Hf–F": [1.9, 2.1, 2.11, 2.17]}, "Bader_charges_e": {"the_kicked_Hf": 2.71, "the_whole_group": -0.2, "mean_of_the_atoms_that_hold_it": {"Hf": 2.67, "O": -1.27}}, "the_slab's_gap_on_these_k_points_eV": 4.32}, "frozen_removal_energy": {"about": "The energy to take the kicked atoms far away with every atom frozen, theirs and the slab's, as single points on the r²SCAN structure. The slab and the free atoms are each neutral, and each the lowest that a few starting spins led to. The other methods start from r²SCAN's electronic states, and only rVV10 has long-range dispersion. Nothing relaxes, so it's more than a desorption energy.", "eV": {"r²SCAN": 12.96, "r²SCAN+rVV10": 13.37, "PBEsol": 12.18, "RPBE": 10.24, "HSE06": 12.74}, "the_methods": "agree that it costs energy", "spread_eV": 3.13, "spread_%_of_r²SCAN's": 24.1, "moments_in_r²SCAN_μB": {"free HfF₄": 0, "the slab that is left": 0.0}}, "trials_in_r²SCAN": [{"kick_eV": 11.19, "outcome": "the Hf turned back", "after_fs": 506, "steps_calculated": 178, "highest_rise_of_the_group's_centre_Å": 2.74, "drift_of_the_total_energy_%_of_the_kick": 8.2}, {"kick_eV": 11.81, "outcome": "HfF₄ leaves", "after_fs": 265, "steps_calculated": 93, "highest_rise_of_the_group's_centre_Å": 3.29, "binding_that_remains_eV": 0.18, "spare_eV": 0.07, "drift_of_the_total_energy_%_of_the_kick": 4.4}, {"kick_eV": 18.44, "outcome": "HfF₄ leaves", "after_fs": 125, "steps_calculated": 52, "highest_rise_of_the_group's_centre_Å": 3.44, "kinetic_energy_along_the_normal_eV": 7.3, "binding_that_remains_eV": 0.04, "spare_eV": 7.01, "drift_of_the_total_energy_%_of_the_kick": 1.8}], "the_slowest_flight_that_left": {"about": "In r²SCAN, after the kick of 11.81 eV. The rise, the kinetic energy and the pull are along the normal, for the centre of mass of the kicked atoms with any ligands that hung on them, less any that have broken away. Their moment is that within the PAW spheres, which hold only part of it.", "columns": ["fs", "rise_Å", "kinetic_energy_eV", "the_cell's_potential_energy_eV", "pull_back_eV_per_Å", "moment_μB"], "rows": [[20.04, 0.57, 9.04, 2.23, 6.74, 0.0], [38.04, 1.0, 6.27, 3.98, 5.8, 0.0], [65.04, 1.52, 3.71, 6.4, 4.3, 0.0], [100.95, 2.02, 1.83, 7.71, 2.75, 0.0], [150.57, 2.52, 0.95, 8.56, 1.33, 0.0], [220.09, 3.02, 0.52, 8.85, 0.0]], "hardest_pull_eV_per_Å": 6.74, "at_a_rise_of_Å": 0.57, "as_HfF₄_comes_clear": {"angle_from_the_normal_deg": 49, "kinetic_energy_of_its_sideways_motion_eV": 0.59, "kinetic_energy_of_its_rotation_and_vibration_eV": 1.07, "kinetic_energy_of_the_slab_eV": 1.52, "largest_move_of_an_atom_of_the_slab_Å": 0.95}}, "tests_of_the_method": {"The frozen removal energy in r²SCAN on a shifted 2×2 mesh": {"eV": 12.95, "difference_eV": -0.01, "difference_%": 0.0}}, "structure": {"about": "In Å, with atoms counted from 0.", "cell": [[11.045, 0.0, 0.0], [-0.301, 10.819, 0.0], [0.0, 0.0, 27.0]], "symbols": ["O", "O", "O", "Hf", "Hf", "O", "O", "O", "Hf", "O", "Hf", "Hf", "O", "O", "O", "O", "O", "Hf", "O", "Hf", "Hf", "O", "O", "O", "O", "O", "O", "Hf", "O", "O", "Hf", "O", "Hf", "Hf", "O", "Hf", "O", "O", "O", "Hf", "O", "H", "H", "O", "H", "H", "O", "H", "H", "O", "Hf", "O", "O", "O", "O", "O", "Hf", "Hf", "O", "O", "Hf", "O", "O", "Hf", "O", "O", "O", "O", "Hf", "O", "Hf", "O", "Hf", "O", "O", "O", "O", "Hf", "Hf", "Hf", "Hf", "O", "O", "O", "Hf", "O", "O", "Hf", "O", "F", "F", "F", "F", "F", "F", "F", "F"], "positions": [[4.261, 1.958, 4.916], [9.528, 8.735, 4.066], [10.165, 4.413, 4.75], [1.026, 4.792, 4.981], [-0.088, 9.996, 4.558], [4.146, 7.474, 2.655], [6.901, 8.256, 4.61], [1.971, 3.436, 3.627], [3.057, 7.979, 4.209], [5.046, 4.194, 6.951], [2.333, 1.742, 4.914], [5.618, 2.347, 6.356], [9.872, 0.572, 5.287], [7.57, 2.533, 5.751], [1.544, 9.102, 3.87], [0.983, 5.385, 6.872], [2.018, 6.307, 4.3], [8.725, 8.243, 5.782], [9.403, 6.454, 6.39], [8.717, 4.309, 6.109], [5.617, 9.168, 6.042], [10.53, 9.066, 6.431], [4.279, 2.08, 8.061], [5.564, 0.263, 6.567], [1.72, 0.124, 5.932], [3.958, 7.954, 6.117], [6.887, 7.56, 6.973], [8.797, 1.012, 6.78], [7.66, 9.826, 6.836], [9.74, 2.813, 7.216], [-0.152, 6.857, 7.828], [7.726, 4.499, 7.956], [0.732, 10.249, 7.7], [0.517, 3.438, 7.92], [1.548, 3.061, 6.13], [6.206, 5.764, 7.69], [1.466, 8.172, 7.661], [6.846, 1.814, 8.203], [5.192, 9.052, 8.168], [3.387, 7.977, 8.179], [6.962, 5.309, 5.578], [6.879, 6.044, 4.958], [6.892, 8.544, 3.691], [1.034, 0.885, 3.479], [0.503, 1.544, 3.021], [2.618, 3.776, 3.006], [4.565, 9.685, 4.312], [4.377, 10.627, 4.22], [3.936, 6.808, 2.0], [4.203, 6.122, 8.364], [4.117, 3.97, 8.887], [9.34, 8.107, 8.722], [10.046, 0.166, 8.223], [10.321, 5.041, 8.634], [5.953, 4.482, 9.737], [2.828, 10.212, 8.556], [5.167, 0.314, 8.62], [7.329, 8.74, 8.744], [1.03, 1.487, 8.36], [3.914, 2.91, 10.747], [7.561, 3.059, 9.532], [0.014, 3.142, 10.22], [0.304, 6.939, 9.972], [4.168, 5.135, 13.059], [6.681, 6.936, 9.401], [0.474, 9.853, 9.813], [4.488, 0.225, 10.586], [6.652, 10.527, 9.459], [10.85, 1.036, 10.013], [8.386, 4.327, 10.929], [10.236, 5.162, 10.618], [8.921, 1.67, 10.139], [2.337, 10.256, 10.636], [2.143, 4.015, 9.125], [6.62, 1.96, 10.96], [7.881, 8.942, 10.768], [2.853, 8.084, 10.148], [9.881, 8.529, 10.697], [7.097, 5.898, 11.015], [7.922, 0.174, 11.118], [4.931, 1.677, 11.947], [1.68, 1.256, 11.065], [9.631, 10.535, 11.385], [0.765, 5.079, 11.804], [1.922, 3.43, 11.099], [8.991, 6.693, 11.238], [3.169, 5.389, 11.235], [1.869, 6.945, 11.468], [5.827, 5.974, 12.466], [2.175, 9.085, 12.245], [5.255, 3.341, 13.138], [3.746, 0.671, 13.103], [6.595, 0.204, 12.667], [0.066, 7.921, 12.258], [2.703, 3.533, 13.038], [2.841, 6.756, 13.292], [4.176, 5.231, 14.954]], "held_atoms": [0, 1, 2, 3, 4, 5, 6, 7, 8, 9, 10, 11, 12, 13, 14, 15, 16, 17, 18, 19, 20, 21, 22, 23, 24, 25, 26, 27, 28, 29, 30, 31, 32, 33, 34, 35, 36, 37, 38, 39, 40, 41, 42, 43, 44, 45, 46, 47, 48], "kicked_atoms": [63, 96, 90, 95, 94], "direction_of_the_kick": [0, 0, 1], "moves_of_over_0.2_Å_by_the_end_of_the_trial_at_11.81_eV": {"O 59": [-0.12, 0.18, 0.29], "Hf 63": [0.91, -0.73, 3.51], "O 76": [0.01, 0.22, -0.03], "O 83": [-0.23, -0.26, 0.18], "Hf 84": [0.0, 0.28, -0.08], "O 86": [-0.42, 0.19, -0.28], "Hf 87": [-0.13, 0.24, -0.2], "O 88": [0.29, -0.51, 0.02], "F 90": [-1.35, 0.91, 1.88], "F 91": [0.64, 0.43, 0.56], "F 92": [0.17, 0.07, 0.19], "F 94": [0.75, 1.34, 4.4], "F 95": [3.1, -0.69, 3.06], "F 96": [2.09, -2.38, 1.67]}}, "run_times": ["r²SCAN relaxation in VASP (97 atoms): 1,120 s on 16 vCPUs (Intel Xeon).", "single point in VASP (r²SCAN), 6 runs (92 to 97 atoms): 115 to 1,230 s each on 16 vCPUs (AMD EPYC, Intel Xeon).", "single points of a free atom or molecule in VASP, in several spin states (r²SCAN), 3 runs (5 atoms): 309 to 654 s each on 16 vCPUs (AMD EPYC, Intel Xeon).", "a leg of a r²SCAN trajectory in VASP, 12 runs (97 atoms): 1,214 to 4,776 s each on 16 vCPUs (AMD EPYC, Intel Xeon).", "single points in VASP (r²SCAN, r²SCAN+rVV10, PBEsol, RPBE), 2 runs (92 to 97 atoms): 378 to 419 s each on 16 vCPUs (AMD EPYC, Intel Xeon).", "single points of a free atom or molecule in VASP, in several spin states (r²SCAN, r²SCAN+rVV10, PBEsol, RPBE) (5 atoms): 299 s on 16 vCPUs (Intel Xeon).", "r²SCAN single point in VASP, with Bader's charges by critic2 (97 atoms): 179 s on 16 vCPUs (AMD EPYC).", "single points in VASP (r²SCAN, HSE06), 2 runs (92 to 97 atoms): 770 to 987 s each on 16 vCPUs (AMD EPYC, Intel Xeon).", "single points of a free atom or molecule in VASP, in several spin states (r²SCAN, HSE06) (5 atoms): 561 s on 16 vCPUs (AMD EPYC)."]}